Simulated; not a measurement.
{"material": "TiN(001) on V₂C(110) (ζ-Fe₂N structure)", "family": "metal films on conducting carbides and nitrides", "design": {"metal": "TiN(001)", "substrate": "V2C(110)"}, "interface": "TiN(001) on V₂C(110) (ζ-Fe₂N structure)", "metal_structure": "rock salt", "model": "A clean film on a clean face, at 0 K. It is strained to a common cell with at least six of its atoms to a layer, and never to a smaller one or a multiple of that, even where the two lattices match, so it usually meets the face at many different sites. The work of adhesion is the work to part them, or twice the metal's surface energy if that is less. The contact angle follows from it by the Young–Dupré equation.", "method": "r²SCAN+rVV10 with PAW at 450 eV, in the DFT code. The learned potential PET-MAD searched for the face's reconstruction and the film's placing, and DFT relaxed the lowest that it found, with the ceramic's lower half held and the film's outer layers rigid. There is no dipole correction. Each material's crystal and surface energy, and an insulator's band edges, were calculated once beforehand, and aren't among this design's timed runs.", "check_against_measurements": {"summary": "The work of adhesion was compared with published wetting, mostly read at second hand (Samsonov 1980, Xiao 1996, Nicholas 1998, Frage 2002, and others). Nearly all is of liquid drops, whose works were divided by 0.78, the median ratio of the liquids' measured tensions to the calculated surface energies. Only six pairs on these crystals were scored, too few for a verdict. Changes between Ag, Cu, Co and Ni on TiN were 0.89 J/m² off, against 1.68 for predicting none. The one change of substrate was 2.7 J/m² off, against a single doubtful angle for Co on ZrN, so the least change is supported only for a change of metal. On TiN and TiC, Ag, Cu, Co and Sn came out 0.5 to 1.2 J/m² too high. Pairs that reacted in the laboratory or were disputed were left out, though some are allowed here, such as Co on TiC. The angle was not scored, and the height is unchecked. Those six are all on the rock salt structure. Two that were found later, Cu on Mo₂C and Ag on Ti₂SnC, were missed by 0.1 and 0.2 J/m². The second was calculated to wet fully, so its value is just twice silver's surface energy. The other structures are unchecked, as are films of Sb, Bi and compounds.", "properties": {"work of adhesion": {"bar": "missed, with an error in a change of 1.30 J/m² where at most 0.45 was allowed, on 4 independent changes where 8 were needed", "least_change_taken_as_resolved": "1.5 J/m²"}}}, "warnings": ["The film is perfectly ordered, and none of its elements is let gather at a face. Its contact angle is only formal."], "work_of_adhesion_J_per_m2": 3.28, "work_to_part_J_per_m2": 3.28, "work_to_part_before_sides_relax_J_per_m2": 4.34, "work_to_part_by_PET_MAD_J_per_m2": 2.42, "contact_angle_degrees": 33, "metal_surface_energy_J_per_m2": 1.78, "ceramic_surface_energy_mean_of_both_faces_J_per_m2": 3.64, "first_layer_above_highest_ceramic_atom_angstrom": 1.79, "first_layer_to_nearest_ceramic_atom": {"N–V": {"least_angstrom": 1.92, "mean_angstrom": 2.37}, "N–C": {"least_angstrom": 2.89, "mean_angstrom": 3.07}, "Ti–V": {"least_angstrom": 2.47, "mean_angstrom": 2.69}, "Ti–C": {"least_angstrom": 2.27, "mean_angstrom": 2.96}}, "in_the_top_angstrom_of_a_cell_of_the_bare_face": "4 V and 2 C", "area_angstrom2": 109.2, "film_principal_strains": [0.0385, -0.0187], "angle_as_laid_between_film_shortest_in_plane_bond_and_face_shortest_repeat_degrees": 8.3, "k_mesh": [3, 2, 1], "crystals": ["V₂C is indexed in Pbcn, with a = 4.503 Å, b = 5.727 Å, c = 4.994 Å, as DFT relaxed it. It started from the Crystallography Open Database's entry 1533881, which PET-MAD relaxed first."], "structure_relaxed_by_PET_MAD": {"cell_angstrom": [[-7.286, 4.994, 0.0], [-7.286, -9.988, 0.0], [0.0, 0.0, 28.668]], "elements": ["V", "V", "V", "V", "V", "V", "V", "V", "V", "V", "V", "V", "C", "C", "C", "C", "C", "C", "C", "C", "C", "C", "C", "C", "V", "V", "V", "V", "V", "V", "V", "V", "V", "V", "V", "V", "V", "V", "V", "V", "V", "V", "V", "V", "V", "V", "V", "V", "C", "C", "C", "C", "C", "C", "C", "C", "C", "C", "C", "C", "V", "V", "V", "V", "V", "V", "V", "V", "V", "V", "V", "V", "V", "V", "V", "V", "V", "V", "V", "V", "V", "V", "V", "V", "C", "C", "C", "C", "C", "C", "C", "C", "C", "C", "C", "C", "V", "V", "V", "V", "V", "V", "V", "V", "V", "V", "V", "V", "Ti", "Ti", "Ti", "Ti", "Ti", "Ti", "Ti", "Ti", "Ti", "Ti", "Ti", "Ti", "N", "N", "N", "N", "N", "N", "N", "N", "N", "N", "N", "N", "Ti", "Ti", "Ti", "Ti", "Ti", "Ti", "Ti", "Ti", "Ti", "Ti", "Ti", "Ti", "N", "N", "N", "N", "N", "N", "N", "N", "N", "N", "N", "N", "Ti", "Ti", "Ti", "Ti", "Ti", "Ti", "Ti", "Ti", "Ti", "Ti", "Ti", "Ti", "N", "N", "N", "N", "N", "N", "N", "N", "N", "N", "N", "N", "Ti", "Ti", "Ti", "Ti", "Ti", "Ti", "Ti", "Ti", "Ti", "Ti", "Ti", "Ti", "N", "N", "N", "N", "N", "N", "N", "N", "N", "N", "N", "N"], "positions_angstrom": [[-10.632, -2.856, 5.5], [-3.346, 2.138, 5.5], [-3.346, -2.856, 5.5], [-14.273, -4.635, 5.5], [-6.988, 0.359, 5.5], [-6.988, -4.635, 5.5], [-4.463, -5.456, 6.363], [-11.749, -5.456, 6.363], [-4.463, -0.462, 6.363], [-8.106, -2.035, 6.362], [-8.106, -7.03, 6.362], [-8.106, 2.958, 6.362], [-6.268, -6.311, 5.989], [-6.268, 3.677, 5.989], [-6.268, -1.317, 5.989], [-9.911, -1.181, 5.989], [-9.911, -6.175, 5.989], [-2.626, -1.181, 5.989], [-7.427, -3.745, 7.144], [-7.427, -8.739, 7.144], [-7.427, 1.249, 7.144], [-11.07, -3.746, 7.144], [-3.784, 1.248, 7.144], [-3.784, -3.746, 7.144], [-9.254, -4.608, 7.074], [-1.968, 0.386, 7.074], [-9.254, 0.386, 7.074], [-12.897, -2.884, 7.074], [-5.611, 2.11, 7.074], [-5.611, -2.884, 7.074], [-10.301, -2.076, 7.968], [-10.301, -7.07, 7.968], [-3.015, -2.076, 7.968], [-6.658, -5.416, 7.967], [-13.944, -5.416, 7.967], [-6.658, -0.422, 7.967], [-7.798, -2.879, 8.883], [-7.798, -7.873, 8.883], [-7.798, 2.115, 8.883], [-11.441, -4.612, 8.883], [-4.155, 0.382, 8.883], [-4.155, -4.612, 8.883], [-8.856, -0.379, 9.702], [-8.856, -5.373, 9.702], [-1.57, -0.379, 9.702], [-5.213, -7.112, 9.702], [-5.213, 2.876, 9.702], [-5.213, -2.118, 9.702], [-7.048, -6.242, 9.756], [-7.048, 3.746, 9.756], [-7.048, -1.248, 9.756], [-10.691, -1.248, 9.756], [-10.691, -6.242, 9.756], [-3.406, -1.248, 9.756], [-8.224, -3.774, 10.652], [-8.212, -8.757, 10.682], [-8.21, 1.241, 10.632], [-11.843, -3.744, 10.686], [-4.546, 1.25, 10.677], [-4.559, -3.728, 10.665], [-13.663, -4.603, 10.722], [-6.377, 0.388, 10.701], [-6.386, -4.611, 10.667], [-10.034, -2.886, 10.681], [-10.032, -7.854, 10.73], [-2.749, -2.867, 10.675], [-11.036, -0.359, 11.5], [-11.089, -5.384, 11.608], [-3.794, -0.402, 11.563], [-7.47, -2.143, 11.463], [-7.456, -7.132, 11.551], [-7.472, 2.882, 11.463], [-12.198, -2.866, 12.506], [-4.872, 2.109, 12.492], [-4.924, -2.971, 12.505], [-8.708, -4.695, 12.432], [-1.429, 0.439, 12.51], [-8.705, 0.431, 12.406], [-6.014, -5.412, 13.011], [-13.32, -5.273, 13.376], [-6.017, -0.418, 13.21], [-9.694, -2.103, 13.391], [-9.687, -7.172, 13.496], [-2.454, -2.092, 13.438], [-11.415, -1.123, 13.259], [-11.535, -6.238, 13.471], [-4.229, -1.245, 13.368], [-7.921, -1.213, 13.126], [-7.87, -6.312, 13.367], [-7.866, 3.765, 13.133], [-12.54, -3.576, 14.398], [-5.456, 1.122, 14.277], [-5.601, -4.032, 14.468], [-9.029, -3.773, 14.264], [-8.998, -8.834, 14.48], [-8.944, 1.268, 14.322], [-10.848, -4.595, 14.354], [-3.619, 0.351, 14.583], [-3.504, -4.464, 14.416], [-7.176, -7.936, 14.425], [-7.19, 2.034, 13.867], [-7.24, -2.858, 13.938], [-8.089, -0.397, 14.901], [-7.584, -5.054, 14.944], [-1.005, -0.682, 14.927], [-12.299, -1.548, 14.958], [-5.318, 2.883, 15.053], [-5.188, -2.09, 14.98], [-17.91, -6.567, 16.801], [-16.148, -3.976, 16.801], [-14.371, -1.656, 16.993], [-19.797, -9.165, 16.739], [-15.662, -8.236, 16.611], [-13.694, -5.617, 16.943], [-11.934, -3.324, 16.836], [-17.398, -10.833, 16.83], [-20.309, -4.706, 16.504], [-18.385, -2.369, 17.002], [-16.784, 0.114, 16.939], [-22.308, -7.48, 16.808], [-18.222, -4.454, 16.762], [-16.43, -1.958, 16.937], [-14.664, 0.441, 16.886], [-20.057, -6.989, 16.852], [-15.796, -6.11, 16.825], [-14.05, -3.627, 16.86], [-12.235, -1.246, 16.904], [-17.726, -8.729, 16.77], [-13.298, -7.718, 16.868], [-11.562, -5.344, 16.662], [-9.782, -2.863, 16.954], [-15.244, -10.334, 16.81], [-20.082, -6.964, 18.874], [-18.288, -4.513, 18.936], [-16.446, -2.0, 19.014], [-14.629, 0.519, 18.956], [-17.666, -8.662, 18.905], [-15.858, -6.169, 18.901], [-14.028, -3.664, 18.994], [-12.185, -1.168, 18.949], [-15.222, -10.302, 18.874], [-13.421, -7.83, 18.897], [-11.599, -5.306, 18.954], [-9.77, -2.816, 18.99], [-17.965, -6.579, 18.899], [-16.148, -4.084, 18.942], [-14.318, -1.575, 19.004], [-19.79, -9.071, 18.903], [-15.539, -8.238, 18.852], [-13.723, -5.743, 18.966], [-11.899, -3.248, 18.949], [-17.357, -10.731, 18.928], [-20.392, -4.893, 18.854], [-18.573, -2.412, 18.986], [-16.757, 0.089, 18.974], [-22.202, -7.397, 18.907], [-17.966, -6.571, 21.056], [-16.144, -4.074, 21.056], [-14.323, -1.577, 21.056], [-19.787, -9.068, 21.056], [-15.537, -8.236, 21.056], [-13.716, -5.739, 21.056], [-11.894, -3.242, 21.056], [-17.359, -10.733, 21.056], [-20.394, -4.907, 21.056], [-18.573, -2.41, 21.056], [-16.752, 0.087, 21.056], [-22.216, -7.404, 21.056], [-18.269, -4.49, 21.056], [-16.448, -1.994, 21.056], [-14.626, 0.503, 21.056], [-20.091, -6.988, 21.056], [-15.841, -6.155, 21.056], [-14.019, -3.658, 21.056], [-12.198, -1.161, 21.056], [-17.662, -8.652, 21.056], [-13.412, -7.82, 21.056], [-11.591, -5.323, 21.056], [-9.77, -2.826, 21.056], [-15.234, -10.317, 21.056], [-20.091, -6.988, 23.168], [-18.269, -4.49, 23.168], [-16.448, -1.993, 23.168], [-14.626, 0.504, 23.168], [-17.662, -8.652, 23.168], [-15.841, -6.155, 23.168], [-14.019, -3.658, 23.168], [-12.198, -1.161, 23.168], [-15.234, -10.317, 23.168], [-13.412, -7.82, 23.168], [-11.591, -5.323, 23.168], [-9.77, -2.826, 23.168], [-17.966, -6.571, 23.168], [-16.144, -4.074, 23.168], [-14.323, -1.577, 23.168], [-19.787, -9.068, 23.168], [-15.537, -8.236, 23.168], [-13.716, -5.739, 23.168], [-11.894, -3.242, 23.168], [-17.359, -10.733, 23.168], [-20.394, -4.907, 23.168], [-18.573, -2.41, 23.168], [-16.752, 0.087, 23.168], [-22.216, -7.404, 23.168]]}, "structure_relaxed_by_DFT": {"cell_angstrom": [[-7.286, 4.994, 0.0], [-7.286, -9.988, 0.0], [0.0, 0.0, 28.668]], "elements": ["V", "V", "V", "V", "V", "V", "V", "V", "V", "V", "V", "V", "C", "C", "C", "C", "C", "C", "C", "C", "C", "C", "C", "C", "V", "V", "V", "V", "V", "V", "V", "V", "V", "V", "V", "V", "V", "V", "V", "V", "V", "V", "V", "V", "V", "V", "V", "V", "C", "C", "C", "C", "C", "C", "C", "C", "C", "C", "C", "C", "V", "V", "V", "V", "V", "V", "V", "V", "V", "V", "V", "V", "V", "V", "V", "V", "V", "V", "V", "V", "V", "V", "V", "V", "C", "C", "C", "C", "C", "C", "C", "C", "C", "C", "C", "C", "V", "V", "V", "V", "V", "V", "V", "V", "V", "V", "V", "V", "Ti", "Ti", "Ti", "Ti", "Ti", "Ti", "Ti", "Ti", "Ti", "Ti", "Ti", "Ti", "N", "N", "N", "N", "N", "N", "N", "N", "N", "N", "N", "N", "Ti", "Ti", "Ti", "Ti", "Ti", "Ti", "Ti", "Ti", "Ti", "Ti", "Ti", "Ti", "N", "N", "N", "N", "N", "N", "N", "N", "N", "N", "N", "N", "Ti", "Ti", "Ti", "Ti", "Ti", "Ti", "Ti", "Ti", "Ti", "Ti", "Ti", "Ti", "N", "N", "N", "N", "N", "N", "N", "N", "N", "N", "N", "N", "Ti", "Ti", "Ti", "Ti", "Ti", "Ti", "Ti", "Ti", "Ti", "Ti", "Ti", "Ti", "N", "N", "N", "N", "N", "N", "N", "N", "N", "N", "N", "N"], "positions_angstrom": [[-10.632, -2.856, 5.5], [-3.346, 2.138, 5.5], [-3.346, -2.856, 5.5], [-14.273, -4.635, 5.5], [-6.988, 0.359, 5.5], [-6.988, -4.635, 5.5], [-4.463, -5.456, 6.363], [-11.749, -5.456, 6.363], [-4.463, -0.462, 6.363], [-8.106, -2.035, 6.362], [-8.106, -7.03, 6.362], [-8.106, 2.958, 6.362], [-6.268, -6.311, 5.989], [-6.268, 3.677, 5.989], [-6.268, -1.317, 5.989], [-9.911, -1.181, 5.989], [-9.911, -6.175, 5.989], [-2.626, -1.181, 5.989], [-7.427, -3.745, 7.144], [-7.427, -8.739, 7.144], [-7.427, 1.249, 7.144], [-11.07, -3.746, 7.144], [-3.784, 1.248, 7.144], [-3.784, -3.746, 7.144], [-9.254, -4.608, 7.074], [-1.968, 0.386, 7.074], [-9.254, 0.386, 7.074], [-12.897, -2.884, 7.074], [-5.611, 2.11, 7.074], [-5.611, -2.884, 7.074], [-10.301, -2.076, 7.968], [-10.301, -7.07, 7.968], [-3.015, -2.076, 7.968], [-6.658, -5.416, 7.967], [-13.944, -5.416, 7.967], [-6.658, -0.422, 7.967], [-7.798, -2.879, 8.883], [-7.798, -7.873, 8.883], [-7.798, 2.115, 8.883], [-11.441, -4.612, 8.883], [-4.155, 0.382, 8.883], [-4.155, -4.612, 8.883], [-8.856, -0.379, 9.702], [-8.856, -5.373, 9.702], [-1.57, -0.379, 9.702], [-5.213, -7.112, 9.702], [-5.213, 2.876, 9.702], [-5.213, -2.118, 9.702], [-7.048, -6.242, 9.756], [-7.048, 3.746, 9.756], [-7.048, -1.248, 9.756], [-10.691, -1.248, 9.756], [-10.691, -6.242, 9.756], [-3.406, -1.248, 9.756], [-8.22, -3.78, 10.652], [-8.204, -8.766, 10.689], [-8.206, 1.231, 10.62], [-11.84, -3.744, 10.682], [-4.532, 1.248, 10.67], [-4.553, -3.722, 10.661], [-13.662, -4.606, 10.713], [-6.371, 0.39, 10.712], [-6.381, -4.608, 10.662], [-10.027, -2.89, 10.685], [-10.016, -7.849, 10.731], [-2.736, -2.867, 10.68], [-11.032, -0.354, 11.495], [-11.082, -5.38, 11.594], [-3.758, -0.394, 11.554], [-7.447, -2.156, 11.453], [-7.436, -7.142, 11.545], [-7.461, 2.863, 11.447], [-12.23, -2.863, 12.488], [-4.877, 2.1, 12.467], [-4.912, -2.989, 12.516], [-8.702, -4.706, 12.413], [-1.434, 0.425, 12.507], [-8.702, 0.417, 12.389], [-6.045, -5.427, 13.006], [-13.318, -5.271, 13.372], [-6.022, -0.467, 13.156], [-9.691, -2.151, 13.326], [-9.714, -7.217, 13.497], [-2.421, -2.107, 13.364], [-11.447, -1.178, 13.22], [-11.565, -6.267, 13.463], [-4.21, -1.25, 13.338], [-7.94, -1.245, 13.12], [-7.914, -6.321, 13.359], [-7.847, 3.756, 13.111], [-12.517, -3.58, 14.392], [-5.458, 1.052, 14.269], [-5.549, -4.027, 14.455], [-9.033, -3.775, 14.271], [-8.967, -8.874, 14.486], [-8.941, 1.258, 14.308], [-10.847, -4.624, 14.296], [-3.636, 0.316, 14.608], [-3.5, -4.543, 14.267], [-7.164, -7.912, 14.375], [-7.175, 1.971, 13.785], [-7.226, -2.913, 13.891], [-8.075, -0.406, 14.881], [-7.578, -5.07, 14.924], [-0.974, -0.718, 14.922], [-12.306, -1.542, 14.952], [-5.354, 2.811, 15.023], [-5.19, -2.075, 14.94], [-17.882, -6.592, 16.786], [-16.135, -3.98, 16.752], [-14.364, -1.659, 16.968], [-19.783, -9.139, 16.698], [-15.588, -8.225, 16.551], [-13.649, -5.605, 16.887], [-11.873, -3.308, 16.808], [-17.38, -10.801, 16.794], [-20.322, -4.776, 16.553], [-18.372, -2.387, 16.935], [-16.764, 0.097, 16.885], [-22.309, -7.493, 16.75], [-18.211, -4.487, 16.763], [-16.413, -1.97, 16.947], [-14.644, 0.439, 16.867], [-20.037, -6.993, 16.837], [-15.774, -6.118, 16.817], [-14.021, -3.634, 16.876], [-12.215, -1.232, 16.887], [-17.69, -8.703, 16.816], [-13.279, -7.731, 16.845], [-11.533, -5.344, 16.699], [-9.765, -2.852, 16.931], [-15.214, -10.33, 16.792], [-20.076, -6.978, 18.829], [-18.264, -4.522, 18.883], [-16.419, -1.999, 18.993], [-14.594, 0.514, 18.909], [-17.655, -8.664, 18.894], [-15.807, -6.168, 18.854], [-14.014, -3.672, 18.97], [-12.176, -1.171, 18.893], [-15.181, -10.298, 18.825], [-13.404, -7.824, 18.853], [-11.586, -5.312, 18.923], [-9.757, -2.814, 18.964], [-17.943, -6.581, 18.88], [-16.128, -4.085, 18.92], [-14.302, -1.58, 18.975], [-19.769, -9.073, 18.888], [-15.514, -8.239, 18.846], [-13.701, -5.744, 18.94], [-11.879, -3.246, 18.928], [-17.34, -10.732, 18.896], [-20.365, -4.894, 18.845], [-18.547, -2.416, 18.946], [-16.736, 0.088, 18.937], [-22.19, -7.399, 18.874], [-17.948, -6.573, 21.032], [-16.126, -4.076, 21.032], [-14.305, -1.579, 21.032], [-19.769, -9.07, 21.032], [-15.519, -8.238, 21.032], [-13.698, -5.741, 21.032], [-11.876, -3.244, 21.032], [-17.34, -10.735, 21.032], [-20.376, -4.908, 21.032], [-18.555, -2.412, 21.032], [-16.733, 0.086, 21.032], [-22.198, -7.406, 21.032], [-18.251, -4.492, 21.032], [-16.43, -1.995, 21.032], [-14.608, 0.502, 21.032], [-20.072, -6.989, 21.032], [-15.823, -6.157, 21.032], [-14.001, -3.66, 21.032], [-12.18, -1.163, 21.032], [-17.644, -8.654, 21.032], [-13.394, -7.822, 21.032], [-11.573, -5.325, 21.032], [-9.751, -2.828, 21.032], [-15.216, -10.319, 21.032], [-20.072, -6.989, 23.144], [-18.251, -4.492, 23.144], [-16.43, -1.995, 23.144], [-14.608, 0.502, 23.144], [-17.644, -8.654, 23.144], [-15.823, -6.157, 23.144], [-14.001, -3.66, 23.144], [-12.18, -1.163, 23.144], [-15.216, -10.319, 23.144], [-13.394, -7.822, 23.144], [-11.573, -5.325, 23.144], [-9.751, -2.828, 23.144], [-17.948, -6.573, 23.144], [-16.126, -4.076, 23.144], [-14.305, -1.579, 23.144], [-19.769, -9.07, 23.144], [-15.519, -8.238, 23.144], [-13.698, -5.741, 23.144], [-11.876, -3.244, 23.144], [-17.34, -10.735, 23.144], [-20.376, -4.908, 23.144], [-18.555, -2.412, 23.144], [-16.733, 0.086, 23.144], [-22.198, -7.406, 23.144]]}, "run_times": ["search of a film's placings with PET-MAD (204 atoms): 109 s on 16 vCPUs (AMD EPYC).", "r²SCAN+rVV10 relaxation of a slab, 5 runs (96 to 204 atoms): 56 to 722 s each on 16 vCPUs (AMD EPYC, Intel Xeon)."]}